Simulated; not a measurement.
{"kind": "a ferroelectric domain wall's energy and its barrier to moving", "material": "Hf₀.₇₅Zr₀.₂₅O₂ (ordered, with one Zr in each 12-atom cell)", "phase": "the polar orthorhombic phase (Pca2₁), with its long axis a, its polar and spacer layers of oxygen stacked along b, and its polar axis c. Its non-polar parent is taken as the cubic fluorite", "condition": "on its own relaxed lattice", "wall": "head-to-tail 90° wall on (101), a twin that exchanges a and c, by the operation (c,−b,a)", "domains": "B is A under the operation (c,−b,a) about a cation's site of the cubic fluorite. The tetragonal pattern is the oxygen columns' alternating shift along a.", "route": "As the wall moves, each oxygen stays within its own tetrahedron of cations.", "method": "Plane-wave PAW DFT at 0 K, with no applied field and no zero-point energy, in our DFT code, whose builds are named with the runs below. The main method is r²SCAN+rVV10, on whose forces the structures were relaxed. The periodic cell has 180 sites and two walls, and is 55 Å long. Its first two vectors are the single domain's, and its third was free. The two domains were joined at a plane and relaxed, from 1 start. The learned potential PET-MAD then relaxed 15 shaken or shifted copies of one wall, and DFT tried 1 of the other forms that it found. The step is a climbing elastic band of 7 images, on which one wall moves by 3.64 Å to its next like place, everywhere at once. PET-MAD relaxed 6 starting paths, and DFT 1 of them, with steps that the potential proposed. For those starts and steps, a rough term for long-range electric fields was added to the potential. All that was done again in r²SCAN and PBEsol, each from its own relaxed crystal. The values in LDA and HSE06 are single points on the main method's structures, stretched to each one's own lattice, which tend to agree better than separate relaxations would. Our DFT code's energies are on a 3×4×1 k-mesh through Γ, where the relaxations had it shifted, at a cutoff of 540 eV (510 in HSE06). Its search for lower electronic states was on for each of those points, which were closed shells, without spin. A real wall moves far more easily, by small nuclei and with the help of heat.", "numerical_checks": "In a few early wurtzites and PbTiO₃, VASP's wall energies and barriers on the same structures lay within 3% of these. In 19 walls a search three times as wide changed no energy by over 0.1%, and lowered no barrier by over 3.4 mJ/m² (7%). In short cells of 17 wurtzites and PbTiO₃ the RPA's wall energies lay 3 to 14% over r²SCAN's, and its barriers within 9%. In AgI, CuI and CuBr its energies were 25 to 290% higher, and its barriers up to 41%. In nine fluorites its energies lay within 3%, but for the Pbca wall's, which were about 10 mJ/m² (35 to 71%) lower, and its barriers were up to 54% higher. In longer cells GaN's values moved by under 1%, and the energy and barrier of PbTiO₃'s 90° wall by 1.5 and 11%.", "series": ["Domain walls in Hf₀.₇₅Zr₀.₂₅O₂ (ordered, with one Zr in each 12-atom cell), on its own relaxed lattice, changing the wall", "The head-to-tail 90° wall on (101), a twin that exchanges a and c, by the operation (c,−b,a), moving so that each oxygen stays within its own tetrahedron of cations, in crystals of the fluorite family on their own lattices, changing the crystal"], "lab_check": "No measured wall energy, barrier or binding energy was found for HfO₂ or ZrO₂, so these values are unchecked. Of the first twelve 180° walls calculated in Hf₀.₅Zr₀.₅O₂, the main method's lowest is the one that is locally Pbca, which is the one that has been imaged (PMC8814215). That is a weak test, since earlier calculations agree. A preprint's line scans find more La at two of HfO₂'s walls than in the domains (arXiv:2603.15041), and our mark, set beforehand, was that La paired with a vacancy binds by over 0.05 eV at more than half of the walls. It does so at four of the six that were calculated, one of them by only 0.07 eV, and the other two give no binding, since the vacancy hops. That too is weak, as it tests only a sign, and our rule for telling a hop was settled after those runs.", "wall_energy_mJ_per_m2": {"r²SCAN+rVV10": 641.6, "r²SCAN": 614.1, "PBEsol": 587.8, "LDA": 619.2, "HSE06": 595.7}, "barrier_to_one_step_mJ_per_m2": {"r²SCAN+rVV10": 71.5, "r²SCAN": 63.7, "PBEsol": 70.2, "LDA": 77.0, "HSE06": 59.6}, "agreement": "The methods agree on the sign of the wall's energy, and span 8% of the largest value. The methods agree on the sign of the barrier, and span 23% of the largest value.", "frame": "The wall lies in the xy plane, with the domain A above it and B below, and a step moves it upwards, so that B grows. From the non-polar parent, A's cations are shifted against its anions towards +x, and B's towards −x, and at a 90° wall both towards +z as well. A row is a line of atoms along x.", "in_r²SCAN+rVV10": {"single_domain": {"lattice_Å": {"a": 5.241, "b": 5.028, "c": 5.053}, "change_of_polarisation_as_the_wall_passes_by_Berry_phases_µC_per_cm2": 75.0}, "expansion_across_the_wall_pm": 3, "offset_of_A's_cation_lattice_from_B's_along_x_and_y_pm": [29, 18], "rows_across_the_wall": {"columns": "element, height above the wall (Å), shift along x (Å) from the middle of its four cations in the cubic parent", "rows": ["O -7.4 0.004", "O -7.4 0.393", "O -5.6 0.009", "O -5.6 0.377", "O -3.8 0.013", "O -3.8 0.347", "O -2.0 0.042", "O -2.0 0.298", "O -0.1 -0.059", "O -0.1 0.306", "O 1.7 -0.215", "O 1.7 0.056", "O 3.5 -0.357", "O 3.5 -0.008", "O 5.3 -0.382", "O 5.3 -0.009", "O 7.1 -0.396", "O 7.1 -0.004", "O 8.9 -0.397", "O 8.9 -0.005"]}, "bonds_and_charges": {"about": "An ion's neighbours are the counter-ions within 1.27 times the mean of its three shortest bonds.", "in_a_domain": {"Zr": {"ions_by_number_of_neighbours": {"7": 1}, "shortest_mean_longest_bond_Å": [2.033, 2.158, 2.25], "least_and_most_Bader_charge": [2.69, 2.69]}, "Hf": {"ions_by_number_of_neighbours": {"7": 3}, "shortest_mean_longest_bond_Å": [2.028, 2.143, 2.233], "least_and_most_Bader_charge": [2.73, 2.73]}, "O": {"least_and_most_Bader_charge": [-1.37, -1.35]}}, "within_2.9_Å_of_the_wall": {"Hf": {"ions_by_number_of_neighbours": {"7": 5}, "shortest_mean_longest_bond_Å": [2.011, 2.15, 2.392], "least_and_most_Bader_charge": [2.72, 2.73]}, "O": {"least_and_most_Bader_charge": [-1.4, -1.3]}, "Zr": {"ions_by_number_of_neighbours": {"7": 1}, "shortest_mean_longest_bond_Å": [2.031, 2.155, 2.278], "least_and_most_Bader_charge": [2.69, 2.69]}}, "the_same_at_the_top_of_the_step": {"Zr": {"ions_by_number_of_neighbours": {"7": 2}, "shortest_mean_longest_bond_Å": [2.036, 2.164, 2.303], "least_and_most_Bader_charge": [2.7, 2.7]}, "Hf": {"ions_by_number_of_neighbours": {"6": 1, "7": 3}, "shortest_mean_longest_bond_Å": [1.986, 2.141, 2.52], "least_and_most_Bader_charge": [2.72, 2.74]}, "O": {"least_and_most_Bader_charge": [-1.4, -1.31]}}}, "step": {"wall's_area_in_the_cell_Å2": 36.6, "images'_energies_meV": [0, 25, 94, 149, 163, 117, 123, 47, 0], "share_of_the_step's_dipole_by_formal_charges": [0.0, 0.07, 0.16, 0.25, 0.33, 0.55, 0.74, 0.92, 1.0], "furthest_move": "O, by 0.96 Å", "field_that_would_tilt_every_image_below_the_start_to_first_order_MV_per_cm": 9.6}}, "in_r²SCAN": {"lattice_Å": {"a": 5.256, "b": 5.04, "c": 5.068}, "change_of_polarisation_as_the_wall_passes_by_Berry_phases_µC_per_cm2": 72.2}, "in_PBEsol": {"lattice_Å": {"a": 5.235, "b": 5.026, "c": 5.049}, "change_of_polarisation_as_the_wall_passes_by_Berry_phases_µC_per_cm2": 75.6}, "band_edges": {"about": "On the k-mesh, with the potentials lined up in the middles of the domains. The twins' steps in the potential leave a field in each domain, which moves the edges too.", "r²SCAN+rVV10": {"gap_of_a_single_domain_eV": 4.658, "gap_of_the_cell_with_walls_eV": 4.325, "shifts_of_its_valence_and_conduction_edges_eV": [0.3, -0.04], "rise_of_an_electron's_potential_energy_from_B_to_A_eV": 0.23}, "HSE06": {"gap_of_a_single_domain_eV": 5.778, "gap_of_the_cell_with_walls_eV": 5.445, "shifts_of_its_valence_and_conduction_edges_eV": [0.3, -0.03], "rise_of_an_electron's_potential_energy_from_B_to_A_eV": 0.25}}, "structure_in_r²SCAN+rVV10": {"about": "The atoms within 5.5 Å of the plane where the domains were joined, in Å.", "cell": [[7.28, 0.0, 0.0], [0.0, 5.028, 0.0], [3.507, 0.005, 54.61]], "atoms": ["Zr 5.185 -0.046 -4.444", "Hf 1.343 0.005 -4.669", "O 3.985 3.343 -4.522", "O 3.212 0.974 -4.676", "O 6.870 3.973 -5.316", "O 6.976 1.335 -4.495", "Hf 3.211 2.361 -2.822", "Hf 7.058 2.332 -2.640", "O 5.751 3.899 -2.694", "O 5.006 1.317 -2.797", "O 1.460 3.449 -3.374", "O 1.692 1.004 -2.752", "Zr 1.562 -0.046 -0.832", "Hf 5.110 0.111 -1.016", "O 7.622 3.253 -0.897", "O 7.039 0.703 -1.387", "O 3.438 3.774 -1.293", "O 3.291 1.261 -0.799", "Hf 7.181 2.642 1.023", "Hf 3.721 2.618 0.782", "O 9.217 3.695 0.903", "O 8.428 1.047 0.922", "O 5.282 4.081 0.826", "O 5.527 1.708 0.245", "Zr 5.306 -0.010 2.834", "Hf 9.202 -0.029 2.619", "O 3.554 3.650 2.807", "O 3.654 1.023 2.005", "O 7.277 4.050 2.606", "O 6.479 1.660 2.782", "Hf 3.433 2.663 4.656", "Hf 7.313 2.664 4.432", "O 5.441 3.643 4.484", "O 4.560 0.979 4.590", "O 8.928 4.040 4.588", "O 9.062 1.675 3.752"]}, "run_times": ["r²SCAN+rVV10 relaxation of the unit cell in our DFT code, with starts or steps proposed by the learned potential PET-MAD, and its Berry phases (12 atoms): 70 s on 8 vCPUs (AMD EPYC).", "r²SCAN+rVV10 relaxations and elastic bands of a clean wall in our DFT code, with starts or steps proposed by the learned potential PET-MAD and a rough term for long-range fields (180 atoms): 6,173 s on 16 vCPUs (AMD EPYC).", "r²SCAN+rVV10 single points in our DFT code, with a search for lower electronic states (180 atoms): 1,233 s on 16 vCPUs (AMD EPYC).", "LDA relaxation of the unit cell in our DFT code, with starts or steps proposed by the learned potential PET-MAD, and its Berry phases (12 atoms): 78 s on 8 vCPUs (AMD EPYC).", "LDA single points in our DFT code, with a search for lower electronic states (180 atoms): 639 s on 16 vCPUs (Intel Xeon).", "HSE06 relaxation of the unit cell in our DFT code, with starts or steps proposed by the learned potential PET-MAD (12 atoms): 181 s on 8 vCPUs (Intel Xeon).", "HSE06 single points in our DFT code, with a search for lower electronic states (180 atoms): 248 s on one H100.", "r²SCAN relaxation of the unit cell in our DFT code, with starts or steps proposed by the learned potential PET-MAD, and its Berry phases (12 atoms): 200 s on 8 vCPUs (AMD EPYC).", "r²SCAN relaxations and elastic bands of a clean wall in our DFT code, with starts or steps proposed by the learned potential PET-MAD and a rough term for long-range fields (180 atoms): 7,535 s on 16 vCPUs (AMD EPYC).", "r²SCAN single points in our DFT code, with a search for lower electronic states (180 atoms): 1,993 s on 16 vCPUs (Intel Xeon).", "PBEsol relaxation of the unit cell in our DFT code, with starts or steps proposed by the learned potential PET-MAD, and its Berry phases (12 atoms): 93 s on 8 vCPUs (AMD EPYC).", "PBEsol relaxations and elastic bands of a clean wall in our DFT code, with starts or steps proposed by the learned potential PET-MAD and a rough term for long-range fields (180 atoms): 8,157 s on 16 vCPUs (Intel Xeon).", "PBEsol single points in our DFT code, with a search for lower electronic states (180 atoms): 917 s on 16 vCPUs (Intel Xeon)."]}